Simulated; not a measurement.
{"formula": "K3Ag2F7", "space_group": "Ccce", "property": "surface energy and work function", "of": {"face": "(0 0 1)", "termination": "2 F, with K3Ag2F3 at 1.44 Å beneath it as cut"}, "method": {"name": "r²SCAN on a slab", "program": "dft", "known_error": "In our r²SCAN tests, work functions were 0.2 eV too low on average and up to 0.7 (37 faces of 16 crystals), and five elements' mean surface energies within 21% of measurement; compounds' are untested."}, "notes": ["The surface stress is rough: in our test on one face of a metal, it went from 0.8 to 1.9 N/m with the mesh and the thickness.", "The cut parts a slightly buckled plane of atoms, and a face that ends in the whole plane can have very different values.", "The cut breaks 21.2 K–F (2.96 to 3.08 Å) and 6.0 Ag–F (2.16 Å) bonds per nm², for the two new faces together.", "The slab is bare and stoichiometric. A learned potential (PET-OMat) chose its cut and starting positions, from which r²SCAN relaxed it, with its middle held. A reconstruction may have been missed, and no other thickness was tried."], "caution": "Some of these results are doubtful; see the notes after them.", "values": {"surface_energy_J_per_m2": 0.29, "work_function_eV": 6.04, "tensile_surface_stress_averaged_over_directions_N_per_m": 0.5, "outer_atoms_move_out_from_slab_middle_A": {"F": -0.35}}, "structure": {"origin_choice": 2, "cell": {"a": 6.115, "b": 21.645, "c": 6.114}, "sites": [["K", "4a", 0, 0.25, 0.25], ["K", "8f", 0, 0.0671, 0.25], ["Ag", "8f", 0, 0.651, 0.25], ["F", "4b", 0, 0.25, 0.75], ["F", "8f", 0, 0.5507, 0.25], ["F", "16i", 0.2357, 0.1542, 0.0138]], "relaxed_in": "r²SCAN", "starting_structure": "a measured one from the Crystallography Open Database", "slab": {"atoms": 48, "thickness_A": 12.2, "surface_cell": {"a": 6.12, "b": 11.25, "gamma": 74.2}}}, "ground_state": {"method": "r²SCAN", "program": "dft", "energy_above_hull_meV_per_atom": 15, "magnetic_order": "none"}, "notes_on_the_results": {"notes": ["The atoms of so soft a crystal can stay where the learned potential left them, with forces under the limit, so the outer atoms' moves are unsure.", "The remaining notes are on the crystal's structure and ground state.", "By the formula's charges, there are holes on its Ag or its anions, which r²SCAN may spread too far. So the real crystal may have moments or a gap, as most other salts with such holes do in our calculations."]}, "run_times": {"this_property": ["The learned potential PET-OMat, first guess at the structure, which DFT may not use (24 atoms): 11 s on 4 vCPUs (AMD EPYC).", "The learned potential PET-OMat, screening and relaxations of candidate slabs, 5 runs: from 67 s (at most 96 atoms, 1 face) to 14 min (at most 96 atoms, 12 faces) on 16 vCPUs, summing to 24 min.", "r²SCAN relaxation in a fixed cell, 3 runs (cell with vacuum): from 64 s (24 atoms, 36 k-points, 5 steps) to 72 s (48 atoms, 24 k-points, 5 steps) on 16 vCPUs, summing to 3.5 min.", "r²SCAN single point, 6 runs: from 19 s (24 atoms, 81 k-points, cell with vacuum) to 2.4 min (48 atoms, 45 k-points, cell with vacuum) on 16 vCPUs, summing to 5.3 min.", "Together these used 8.7 vCPU-hours.", "These runs were for 3 cuts of its faces together."]}}